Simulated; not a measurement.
{"formula": "SrRhPtSn2", "space_group": "P4/nmm", "property": "relaxed structure and formation energy", "method": {"name": "r²SCAN", "program": "our DFT code", "known_error": "On alloys and other crystals with few anions or none in our tests, it missed measured formation enthalpies by 0.05 eV per atom and volumes by 1.5% on average. Its competing phases and elements may have used any of our builds. Put on one zero, their energies agreed within 0.13 meV per atom in nine of ten, but about one magnetic run in fifty ended in another state."}, "notes": ["A learned potential took the relaxation's first steps, and DFT finished it. No distortion of lower symmetry was looked for, except any that an order of spins or orbitals brings, so the crystal may be unstable against one.", "The values with spin–orbit coupling rest on a further run, with no atom moved. All the others leave it out. In our tests on six compounds, our DFT code and VASP differed by 0.01 eV per atom on average in the coupling's effect on the formation energy.", "The hull is built from a list of measured and predicted phases of these elements, in the same method. Most of those were relaxed by a learned potential and then loosely by DFT, which in a few left the potential's cell as it was.", "In our tests the cohesive energies of 22 transition metals missed by 0.4 eV per atom on average, and a compound carries its elements' errors in proportion.", "The states at the Fermi level are averaged over about 0.1 eV.", "A label such as Sn1 counts that element's sites, in the structure's order.", "The formation energy is relative to fcc Sr (ferromagnetic in r²SCAN, unlike the real metal; the moments lower that metal by about 8 meV per Sr atom), fcc Rh, fcc Pt and grey Sn.", "Our list of phases has no other structure of this formula, so none was compared.", "r²SCAN puts grey tin, the reference for Sn, about 0.1 eV per atom too far below white tin, the metal (against the real difference in Mehl et al., arXiv:2010.07168). So a metal's formation energy can be about 0.1 eV too high for each Sn atom, as our fit to measured intermetallics also finds, with a wide scatter. That changes its energy above the hull only where elemental Sn is a competing phase."], "structure": {"origin_choice": 2, "cell": {"a": 4.527, "c": 11.015}, "sites": [["Sr", "2c", 0.25, 0.25, 0.2446], ["Rh", "2a", 0.75, 0.25, 0], ["Pt", "2c", 0.25, 0.25, 0.6339], ["Sn", "2b", 0.75, 0.25, 0.5], ["Sn", "2c", 0.25, 0.25, 0.8781]], "relaxed_in": "r²SCAN", "before_relaxation": {"source": "a calculated one from the Open Quantum Materials Database", "space_group": "P4/nmm", "origin_choice": 2, "cell": {"a": 4.55, "c": 11.108}, "sites": [["Sr", "2c", 0.25, 0.25, 0.2444], ["Rh", "2a", 0.75, 0.25, 0], ["Pt", "2c", 0.25, 0.25, 0.6356], ["Sn", "2b", 0.75, 0.25, 0.5], ["Sn", "2c", 0.25, 0.25, 0.8773]]}}, "values": {"formation_energy_eV_per_atom": -0.795, "energy_above_hull_meV_per_atom": 0, "cohesive_energy_eV_per_atom": 4.68, "band_gap_eV": 0.0, "states_at_fermi_level_per_eV_per_atom": 0.4, "unenhanced_sommerfeld_coefficient_mJ_per_K2_per_mol_of_atoms": 0.93, "density_g_per_cm3": 9.16, "volume_Å3_per_atom": 22.58, "magnetic_order": "none", "formation_energy_with_spin_orbit_eV_per_atom": -0.781, "band_gap_with_spin_orbit_eV": 0.0, "states_at_fermi_level_with_spin_orbit_per_eV_per_atom": 0.41, "dimensions_of_bonding": 3, "is_polar": false, "nearest_neighbours_Å": {"Rh–Sn": 2.63, "Pt–Sn": 2.69, "Sr–Pt": 3.47}, "neighbours": {"Sr": "4 Pt at 3.47 Å, 8 Sn (4 at 3.47 and 4 at 3.61 Å) and 4 Rh at 3.52 Å [1 more Sn at 4.04 Å]", "Rh": "4 Sn at 2.63 Å, 4 Rh at 3.20 Å and 4 Sr at 3.52 Å", "Pt": "5 Sn (1 at 2.69 and 4 at 2.70 Å) and 4 Sr at 3.47 Å", "Sn1": "4 Pt at 2.70 Å, 4 Sn at 3.20 Å and 4 Sr at 3.61 Å [distorted cuboctahedron]", "Sn2": "4 Rh at 2.63 Å, 1 Pt at 2.69 Å and 4 Sr at 3.47 Å [1 more Sr at 4.04 Å]"}, "lowest_mixture_of_other_formulas": [{"formula": "SrPt2Sn2", "space_group": "P2_1/m", "share_of_atoms": 0.5, "formation_energy_eV_per_atom": -0.862, "structure_is_from": "OQMD"}, {"formula": "SrRh2Sn2", "space_group": "P4/nmm", "share_of_atoms": 0.5, "formation_energy_eV_per_atom": -0.679, "structure_is_from": "OQMD"}], "energy_above_that_mixture_meV_per_atom": -25}, "notes_on_the_results": {"notes": ["The relaxed crystal is itself among the listed phases, one from OQMD.", "No lower state came from starting with parallel or opposed spins."]}, "run_times": {"relaxation_and_ground_state": ["The learned potential PET-MAD, first guess at the structure, which DFT may not use (10 atoms): 12 s on 4 vCPUs (Intel Xeon).", "Our DFT code, r²SCAN single point, 8 runs: from 10 s (10 atoms, 144 k-points, light settings) to 44 s (20 atoms, 72 k-points, spin-polarised, light settings) on 4 vCPUs (AMD EPYC), summing to 2.7 min.", "Our DFT code, r²SCAN single point, 2 runs (20 atoms, 72 k-points, spin-polarised, light settings): 21 to 24 s each on 16 vCPUs (AMD EPYC).", "Our DFT code, r²SCAN relaxation (10 atoms, 192 k-points, 5 steps): 9 s on 16 vCPUs (AMD EPYC).", "Our DFT code, r²SCAN single point with band energies (10 atoms, 196 k-points, bands at 121 k-points): 13 s on 16 vCPUs (AMD EPYC).", "Our DFT code, r²SCAN single point with density of states (10 atoms, 147 k-points, 1,176-point k-mesh for the density of states): 9 s on 16 vCPUs (AMD EPYC).", "Our DFT code, r²SCAN+SOC single point with density of states (10 atoms, 147 k-points, 1,176-point k-mesh for the density of states): 35 s on 16 vCPUs (AMD EPYC).", "Together these used 41 vCPU-minutes."]}}